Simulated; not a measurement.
{"formula": "CaCuP2O7", "space_group": "P-1", "property": "refractive index and optical absorption", "method": {"name": "r²SCAN by independent particles, moved to HSE06's gap, without excitons, local fields, phonons or spin–orbit coupling", "program": "dft", "known_error": "We have no test on magnets, and in our tests on 54 other crystals with direct gaps over 1.2 eV, it missed the refractive index measured below the gap by 3% on average."}, "notes": ["The onsets share the error of HSE06's gap. In our tests on nine magnetic oxides of copper, HSE06's gap was always wider than the measured one, by 1.4 eV on average.", "The remaining notes are on the crystal's structure and ground state.", "r²SCAN can choose the wrong magnetic order, or give one to a crystal that really has none."], "caution": "Some of these results are doubtful; see the notes after them.", "structure": {"cell": {"a": 6.153, "b": 6.378, "c": 7.056, "alpha": 82.04, "beta": 89.17, "gamma": 68.27}, "sites": [["Ca", "2i", 0.2166, 0.2669, 0.3745], ["Cu", "2i", 0.23, 0.8872, 0.8362], ["P", "2i", 0.2569, 0.7781, 0.3723], ["P", "2i", 0.3386, 0.3486, 0.8809], ["O", "2i", 0.0983, -0.0096, 0.2398], ["O", "2i", 0.1384, 0.623, 0.4605], ["O", "2i", 0.1657, 0.5934, 0.8718], ["O", "2i", 0.2475, 0.1963, 0.787], ["O", "2i", 0.3778, 0.8597, 0.5157], ["O", "2i", 0.4468, 0.626, 0.2414], ["O", "2i", 0.441, 0.2459, 0.0848]], "relaxed_in": "r²SCAN", "starting_structure": "a calculated one from the Materials Project"}, "values": {"refractive_index_at_long_wavelengths": 1.69, "electronic_permittivity": 2.84, "refractive_index_at_589_nm": 1.71, "refractive_index_at_589_nm_by_polarisation": {"at 27° from c": 1.63, "at 32° from a": 1.72, "at 7° from b": 1.77}, "birefringence_at_long_wavelengths": 0.119, "birefringence_at_589_nm": 0.139, "abbe_number": 42, "onset_of_direct_absorption_at_1_per_μm_eV": 4.27, "onset_above_band_gap_eV": 0.01, "onset_of_direct_absorption_at_10_per_μm_eV": 4.38, "direct_absorption_at_589_nm_per_μm": 0, "efficiency_of_an_ideal_solar_cell_0.5_μm_thick_by_direct_absorption_percent": 0.0}, "ground_state": {"method": "r²SCAN", "program": "dft", "energy_above_hull_meV_per_atom": 12, "magnetic_order": "antiferromagnetic"}, "notes_on_the_results": {"notes": ["Every transition is moved up by 2.39 eV, which makes the least direct gap 4.27 eV, as in HSE06. That is also its band gap, to within 0.02 eV.", "The transition across r²SCAN's least direct gap is weak: its Kane energy 2|p|²/m is 0.02 eV, as a mean over polarisations. No transition at that point up to 3.0 eV higher has a mean Kane energy of 1 eV.", "Some polarisation reaches 1 per μm at 4.27 eV, and at 4.38 eV all of them do, a spread of 0.11 eV. The first polarisation lies at 45° from c and the last at 37° from a, 77° apart.", "Up to 11 eV, the mean ε₂, smoothed by 0.1 eV, has peaks of 1.2 at 4.4 eV, 0.87 at 5.6 eV, 0.66 at 6.5 eV and 0.31 at 8.2 eV.", "The shift exceeds the gap that it corrects, so the strength of the absorption near the edge is uncertain. Where that absorption is strong, the index is uncertain too, even at long wavelengths. In a magnet one shift for all transitions is crude, and those within an ion's own shell, which colour many such crystals, are missing. Local fields, which are strong in a molecule or a molecular ion, would lower the index most along its bonds, and can halve the birefringence.", "The remaining notes are on the crystal's structure and ground state.", "The crystal lies 12 meV per atom above another structure of this formula, a measured one (COD 1001428) in space group P2_1/c.", "Without a U, the gap in r²SCAN of a compound with moments on an open d shell can be several times too narrow."]}, "run_times": {"this_property": ["HSE06 single point with band energies (44 atoms, 18 k-points, bands at 10 k-points, spin-polarised): 74 s on 32 vCPUs (AMD EPYC).", "r²SCAN single point with independent-particle optics (44 atoms, 90 k-points, 45-point k-mesh for the optics, 299 bands, k·p interpolation between the k-points, spin-polarised): 2.0 min on 16 vCPUs (AMD EPYC).", "r²SCAN single point with independent-particle optics (44 atoms, 90 k-points, 1 k-point for the optics, 80 empty bands, spin-polarised): 2.5 min on 16 vCPUs (AMD EPYC).", "Together these used 1.9 vCPU-hours."]}}